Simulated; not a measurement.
{"formula": "Sc3Zn2Al", "space_group": "P4/mmm", "property": "optical response and colour of a metal", "method": {"name": "r²SCAN", "program": "dft", "known_error": "In our tests on 21 metals, its reflectance near 633 nm missed the measured one by 4 percentage points in the median, but by 19 to 28 in copper, TiN and AuAl₂, and in an earlier test by 38 in VN."}, "notes": ["The spectrum is that of independent particles, without local fields or spin–orbit coupling. The free electrons' damping isn't calculated, but taken as 0.1 eV. The transitions between bands are smeared by 0.1 eV, and their lifetimes, which would smooth peaks and dips, are left out.", "A reflectance is a flat surface's at normal incidence, and the colour is that of its mirror reflection in daylight. They and ε are means over polarisations. The film is free-standing and has that mean ε, and the sunlight is AM1.5G. The sphere is far smaller than the wavelength, and a value for a range is a mean over photon energy.", "The lowest plasmon is taken as the first energy at which ε₁ rises through zero with an ε₂ under 2, or under 5 if that zero is sharp. The strongest peak of energy loss can lie far higher. Over 8 eV ε₁ often grazes zero, so the plasmon can be many eV wide, and another zero could have counted. Its energy hasn't been tested against measurement."], "values": {"unscreened_plasma_energy_of_free_electrons_eV": 3.64, "least_unscreened_plasma_energy_over_polarisations_eV": 3.38, "polarisation_of_plasmon_and_onset": "across c", "lowest_plasmon_eV": 13.73, "interband_onset_eV": null, "reflectance_percent": {"450 nm": 50, "550 nm": 53, "633 nm": 57, "650 nm": 57}, "permittivity_at_633_nm": {"ε1": -1.3, "ε2": 23}, "interband_ε2": {"0.5 eV": 13, "0.75 eV": 6.4, "1 eV": 12, "1.25 eV": 22, "1.5 eV": 26, "2 eV": 22, "3 eV": 13, "5 eV": 6.9}, "plasmonic_quality_−ε1/ε2_at_633_nm": 0.06, "colour_CIELAB": {"L*": 78, "a*": 1, "b*": 3, "C*": 4}, "sunlight_absorbed_by_an_opaque_piece_percent": 47, "daylight_through_a_10_nm_film_percent": 24, "width_of_hyperbolic_range_eV": 0.0, "absorption_of_a_small_sphere_in_water_um2_per_um3": {"400 to 700 nm": 16, "700 to 1350 nm": 4.2}, "mean_interband_ε2_from_800_to_2500_nm": 15}, "structure": {"cell": {"a": 3.338, "c": 10.087}, "sites": [["Sc", "1a", 0, 0, 0], ["Sc", "2g", 0, 0, 0.3266], ["Zn", "2h", 0.5, 0.5, 0.1637], ["Al", "1d", 0.5, 0.5, 0.5]], "relaxed_in": "r²SCAN", "starting_structure": "a calculated one from the Alexandria database"}, "ground_state": {"method": "r²SCAN", "program": "dft", "energy_above_hull_meV_per_atom": 0, "magnetic_order": "none"}, "notes_on_the_results": {"notes": ["The free electrons' plasma energy is 3.64 eV (3.8 across c and 3.4 along c). The plasmon is given for light polarised across c, where the crystal conducts best. That polarisation's ε₁ first rises through zero at 0.80 eV, but with an ε₂ of 8.3 that is too damped to count as a plasmon. The lowest zero that is sharp, or has little loss, is the plasmon at 13.73 eV.", "Up to 8 eV, the mean ε₂ of the transitions between bands has local peaks of 27 at 1.6 eV and 13 at 6.0 eV. For light polarised across c, the ε₂ of the transitions between bands is already over 1 at 0.3 eV, the lowest energy that is looked at, so no onset is given. A clear window, in which it stays under 1 just above the plasmon, is looked for only where the plasmon lies under 5 eV.", "Between 0.5 and 5 eV, a small sphere of it in water absorbs with its most prominent peak at 4.56 eV, where its cross-section for each volume is 71 μm² per μm³ and ε is −2.1 + 5.9i for the polarisation that absorbs most. The sphere's plasmon needs ε₁ near −3.5 and a small ε₂.", "From 2.20 eV to 2.29 eV, ε₁ is negative for one polarisation and positive for another, and that is the widest of several such stretches. But to count as hyperbolic it has to be larger in size than ε₂ in both, and no such range is 0.05 eV wide. Within that stretch it comes nearest at 2.24 eV, where ε is 0.16 + 18i across c and −2.6 + 17i along c."]}, "run_times": {"this_property": ["r²SCAN single point with independent-particle optics (6 atoms, 486 k-points, 81 bands, k·p interpolation between the k-points): 45 s on 4 vCPUs (AMD EPYC)."]}}